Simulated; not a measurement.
{"formula": "P4N4Br8", "space_group": "P4_2/n", "property": "refractive index and optical absorption", "method": {"name": "r²SCAN+rVV10 by independent particles, moved to HSE06's gap, without excitons, local fields, phonons or spin–orbit coupling", "program": "dft", "known_error": "In our tests on three crystals of molecules or rare-gas atoms the refractive index was 6 to 9% too high, partly because their relaxed cells are denser than the measured ones."}, "notes": ["Local fields, which are strong in a molecule or a molecular ion, would lower the index most along its bonds, and can halve the birefringence.", "The onsets rest on HSE06's gap, which is too narrow in such crystals, and leave out excitons, which lower a real edge and so take back much of that error, or reverse it. In our two tests, that gap lay 0.3 and 0.4 eV above the measured edge of absorption.", "Coordinates of k are in the reciprocal axes of the conventional cell.", "The remaining notes are on the crystal's structure and ground state.", "In a crystal of molecules, the gap in r²SCAN+rVV10 was typically 35 to 45% narrower than by G₀W₀ in our tests."], "values": {"refractive_index_at_long_wavelengths": 1.89, "electronic_permittivity": 3.58, "refractive_index_at_589_nm": 1.93, "refractive_index_at_589_nm_by_polarisation": {"across c": 1.9, "along c": 2.01}, "birefringence_at_long_wavelengths": 0.102, "birefringence_at_589_nm": 0.112, "abbe_number": 31, "onset_of_direct_absorption_at_1_per_μm_eV": 4.74, "onset_above_band_gap_eV": 0.35, "onset_of_direct_absorption_at_10_per_μm_eV": 5.28, "direct_absorption_at_589_nm_per_μm": 0, "efficiency_of_an_ideal_solar_cell_0.5_μm_thick_by_direct_absorption_percent": 0.0}, "measured": ["Measured on (NPBr2)3 (Pnma): refractive index 1.72 (single crystal, least principal value).", "Measured on (NPBr2)3 (Pnma): refractive index 1.742 (single crystal, middle principal value).", "Measured on (NPBr2)3 (Pnma): refractive index 1.812 (single crystal, greatest principal value)."], "structure": {"origin_choice": 2, "cell": {"a": 11.167, "c": 6.183}, "sites": [["P", "8g", 0.0801, 0.2043, 0.1921], ["N", "8g", 0.1168, 0.3403, 0.1673], ["Br", "8g", 0.0548, 0.14, 0.862], ["Br", "8g", 0.0985, 0.8078, 0.6632]], "relaxed_in": "r²SCAN+rVV10", "starting_structure": "a measured one from the Crystallography Open Database"}, "ground_state": {"method": "r²SCAN+rVV10", "program": "dft", "energy_above_hull_meV_per_atom": 0, "magnetic_order": "none"}, "notes_on_the_results": {"notes": ["Every transition is moved up by 0.93 eV, which makes the least direct gap 4.45 eV, as in HSE06. The band gap in HSE06 is 4.40 eV, and without phonons nothing is absorbed between the two.", "The transition across r²SCAN+rVV10's least direct gap, at a point near k = (0, 0, 0.32), is forbidden or nearly so: its Kane energy 2|p|²/m is under 0.01 eV. The first transition at that point whose mean Kane energy is 1 eV or more lies 1.13 eV higher.", "Some polarisation reaches 1 per μm at 4.72 eV, and at 4.99 eV all of them do, a spread of 0.26 eV. By axis, it is first reached at 4.72 eV across c and 4.99 eV along c.", "Up to 11 eV, the mean ε₂, smoothed by 0.1 eV, has peaks of 3.6 at 6.4 eV, 3.3 at 7.3 eV, 3.4 at 8.3 eV and 6.0 at 10.4 eV."]}, "run_times": {"this_property": ["HSE06 single point with band energies (32 atoms, 8 k-points, bands at 3 k-points): 23 s on 32 vCPUs (Intel Xeon).", "r²SCAN+rVV10 single point with independent-particle optics (32 atoms, 24 k-points, 12-point k-mesh for the optics, 237 bands, k·p interpolation between the k-points): 39 s on 16 vCPUs (Intel Xeon).", "r²SCAN+rVV10 single point with independent-particle optics (32 atoms, 24 k-points, 1 k-point for the optics, 71 empty bands): 19 s on 16 vCPUs (AMD EPYC).", "Together these used 28 vCPU-minutes."]}}